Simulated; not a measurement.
{"formula": "PdGe2", "space_group": "Pnnm", "property": "optical response and colour of a metal", "method": {"name": "r²SCAN", "program": "dft", "known_error": "In our tests on 21 metals, its reflectance near 633 nm missed the measured one by 4 percentage points in the median, but by 19 to 28 in copper, TiN and AuAl₂, and in an earlier test by 38 in VN."}, "notes": ["The spectrum is that of independent particles, without local fields or spin–orbit coupling. The free electrons' damping isn't calculated, but taken as 0.1 eV. The transitions between bands are smeared by 0.1 eV, and their lifetimes, which would smooth peaks and dips, are left out.", "A reflectance is a flat surface's at normal incidence, and the colour is that of its mirror reflection in daylight. They and ε are means over polarisations. The film is free-standing and has that mean ε, and the sunlight is AM1.5G. The sphere is far smaller than the wavelength, and a value for a range is a mean over photon energy. The dip is the lowest clear local minimum from 390 to 750 nm, and its place is only rough.", "The lowest plasmon is taken as the first energy at which ε₁ rises through zero with an ε₂ under 2, or under 5 if that zero is sharp. The strongest peak of energy loss can lie far higher. Over 8 eV ε₁ often grazes zero, so the plasmon can be many eV wide, and another zero could have counted. Its energy hasn't been tested against measurement."], "values": {"unscreened_plasma_energy_of_free_electrons_eV": 5.3, "least_unscreened_plasma_energy_over_polarisations_eV": 4.52, "polarisation_of_plasmon_and_onset": "along b", "lowest_plasmon_eV": 16.66, "interband_onset_eV": null, "reflectance_percent": {"450 nm": 57, "550 nm": 54, "633 nm": 49, "650 nm": 49}, "permittivity_at_633_nm": {"ε1": 8.4, "ε2": 20}, "dip_in_reflectance": {"wavelength_nm": 660, "reflectance_percent": 49}, "interband_ε2": {"0.5 eV": 32, "0.75 eV": 23, "1 eV": 24, "1.25 eV": 28, "1.5 eV": 23, "2 eV": 20, "3 eV": 24, "5 eV": 8.0}, "colour_CIELAB": {"L*": 78, "a*": -2, "b*": -4, "C*": 4}, "sunlight_absorbed_by_an_opaque_piece_percent": 42, "daylight_through_a_10_nm_film_percent": 18, "width_of_hyperbolic_range_eV": 0.0, "absorption_of_a_small_sphere_in_water_um2_per_um3": {"400 to 700 nm": 9.7, "700 to 1350 nm": 5.4}, "mean_interband_ε2_from_800_to_2500_nm": 25}, "structure": {"cell": {"a": 5.915, "b": 6.146, "c": 2.903}, "sites": [["Pd", "2a", 0, 0, 0], ["Ge", "4g", 0.1705, 0.378, 0]], "relaxed_in": "r²SCAN", "starting_structure": "a calculated one from the Alexandria database"}, "ground_state": {"method": "r²SCAN", "program": "dft", "energy_above_hull_meV_per_atom": 103, "magnetic_order": "none"}, "notes_on_the_results": {"notes": ["The free electrons' plasma energy is 5.30 eV (4.5 along a, 6.4 along b and 4.7 along c). The plasmon is given for light polarised along b, where the crystal conducts best. That polarisation's ε₁ first rises through zero at 1.81 eV, but with an ε₂ of 18 that is too damped to count as a plasmon. The lowest zero that is sharp, or has little loss, is the plasmon at 16.66 eV.", "Up to 8 eV, the mean ε₂ of the transitions between bands has local peaks of 28 at 1.3 eV and 26 at 2.4 eV. For light polarised along b, the ε₂ of the transitions between bands is already over 1 at 0.3 eV, the lowest energy that is looked at, so no onset is given. A clear window, in which it stays under 1 just above the plasmon, is looked for only where the plasmon lies under 5 eV.", "At 633 nm, depending on the polarisation, it reflects 52% along a, 49% along b and 46% along c, a contrast of 6 points.", "The absorption of a small sphere of it in water has no strong, clear peak between 0.5 and 5 eV, but rises to 70 μm² per μm³ by 5 eV. The sphere's plasmon needs ε₁ near −3.5 and a small ε₂.", "From 0.92 eV to 1.81 eV, ε₁ is negative for one polarisation and positive for another, and that is the widest of several such stretches. But to count as hyperbolic it has to be larger in size than ε₂ in both, and no such range is 0.05 eV wide. Within that stretch it comes nearest at 1.48 eV, where ε is 12 + 27i along a, −11 + 26i along b and −4.5 + 19i along c."]}, "run_times": {"this_property": ["r²SCAN single point with independent-particle optics (6 atoms, 550 k-points, 275-point k-mesh for the optics, 90 bands, k·p interpolation between the k-points): 72 s on 4 vCPUs (AMD EPYC)."]}}